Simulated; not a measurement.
{"formula": "La4PtGa3", "space_group": "Pmm2", "property": "relaxed structure and formation energy", "method": {"name": "r²SCAN", "program": "dft", "known_error": "On alloys and other crystals with few anions or none in our tests, it missed measured formation enthalpies by 0.05 eV per atom and volumes by 1.5% on average. Its competing phases and elements may have used any of our builds. Put on one zero, their energies agreed within 0.13 meV per atom in nine of ten, but about one magnetic run in fifty ended in another state."}, "notes": ["A learned potential took the relaxation's first steps, and DFT finished it. No distortion of lower symmetry was looked for, except any that an order of spins or orbitals brings, so the crystal may be unstable against one.", "The values with spin–orbit coupling rest on a further run, with no atom moved. All the others leave it out.", "The hull is built from a list of measured and predicted phases of these elements, in the same method. Most of those were relaxed by a learned potential and then loosely by DFT, which in a few left the potential's cell as it was.", "In our tests the cohesive energies of 22 transition metals missed by 0.4 eV per atom on average, and a compound carries its elements' errors in proportion.", "The states at the Fermi level are averaged over about 0.1 eV.", "A label such as La1 counts that element's sites, in the structure's order.", "The formation energy is relative to double hcp La, fcc Pt and α-Ga.", "Our list of phases has no other structure of this formula, so none was compared."], "values": {"formation_energy_eV_per_atom": -0.797, "energy_above_hull_meV_per_atom": 39, "cohesive_energy_eV_per_atom": 4.54, "band_gap_eV": 0.0, "states_at_fermi_level_per_eV_per_atom": 0.84, "unenhanced_sommerfeld_coefficient_mJ_per_K2_per_mol_of_atoms": 1.98, "density_g_per_cm3": 7.33, "volume_Å3_per_atom": 27.19, "magnetic_order": "none", "formation_energy_with_spin_orbit_eV_per_atom": -0.794, "band_gap_with_spin_orbit_eV": 0.0, "states_at_fermi_level_with_spin_orbit_per_eV_per_atom": 0.82, "dimensions_of_bonding": 3, "is_polar": true, "nearest_neighbours_Å": {"Ga–Ga": 2.67, "Pt–Ga": 2.67, "La–Pt": 3.0, "La–Ga": 3.17}, "neighbours": {"La1": "1 Pt at 3.00 Å, 6 Ga (4 at 3.27 and 2 at 3.31 Å) and 6 La (4 at 3.89 and 2 at 3.90 Å)", "La2": "2 Pt at 3.19 Å, 5 Ga (4 at 3.23 and 1 at 3.31 Å) and 6 La (2 at 3.69 and 4 at 4.02 Å)", "La3": "7 Ga (1 at 3.22, 4 at 3.25 and 2 at 3.26 Å) and 6 La (2 at 3.90 and 4 at 4.02 Å)", "La4": "3 Ga (1 at 3.17 and 2 at 3.19 Å), 4 Pt at 3.23 Å and 6 La (2 at 3.69 and 4 at 3.89 Å)", "Pt": "2 Ga at 2.67 Å (110° apart) and 7 La (1 at 3.00, 2 at 3.19 and 4 at 3.23 Å)", "Ga1 and Ga3": "2 Ga at 2.67 Å (110° apart) and 7 La at 3.17 to 3.31 Å", "Ga2": "2 Pt at 2.67 Å (110° apart) and 7 La (2 at 3.19, 1 at 3.22 and 4 at 3.23 Å)"}, "lowest_mixture_of_other_formulas": [{"formula": "LaGa", "space_group": "Cmcm", "share_of_atoms": 0.75, "formation_energy_eV_per_atom": -0.69, "structure_is_from": "the Materials Project"}, {"formula": "LaPt", "space_group": "Cmcm", "share_of_atoms": 0.25, "formation_energy_eV_per_atom": -1.273, "structure_is_from": "the Materials Project"}], "energy_above_that_mixture_meV_per_atom": 39}, "structure": {"cell": {"a": 4.37, "b": 4.532, "c": 10.981}, "sites": [["La", "1a", 0, 0, 0], ["La", "1b", 0, 0.5, 0.4784], ["La", "1c", 0.5, 0, 0.7056], ["La", "1d", 0.5, 0.5, 0.208], ["Pt", "1a", 0, 0, 0.2736], ["Ga", "1b", 0, 0.5, 0.7797], ["Ga", "1c", 0.5, 0, 0.4127], ["Ga", "1d", 0.5, 0.5, 0.9189]], "relaxed_in": "r²SCAN", "before_relaxation": {"source": "a calculated one from the Alexandria database", "space_group": "Pmm2", "cell": {"a": 4.387, "b": 4.49, "c": 11.046}, "sites": [["La", "1a", 0, 0, 0], ["La", "1b", 0, 0.5, 0.4805], ["La", "1c", 0.5, 0, 0.7037], ["La", "1d", 0.5, 0.5, 0.2069], ["Pt", "1a", 0, 0, 0.2725], ["Ga", "1b", 0, 0.5, 0.7779], ["Ga", "1c", 0.5, 0, 0.4143], ["Ga", "1d", 0.5, 0.5, 0.9194]]}}, "notes_on_the_results": {"notes": ["The relaxed crystal is itself among the listed phases, one from Alexandria.", "No lower state came from starting with parallel or opposed spins. The first, coarse run had moments, which died in the relaxation."]}, "run_times": {"relaxation_and_ground_state": ["The learned potential PET-MAD, first guess at the structure, which DFT may not use (8 atoms): 11 s on 4 vCPUs (AMD EPYC).", "r²SCAN single point, 16 runs (8 atoms): from 16 s (168 k-points, light settings) to 94 s (168 k-points, spin-polarised, light settings) on 4 vCPUs (AMD EPYC), summing to 15 min.", "r²SCAN single point, 4 runs (16 atoms, spin-polarised, light settings): from 35 s (84 k-points) to 56 s (72 k-points) on 16 vCPUs, summing to 2.8 min.", "r²SCAN relaxation, 2 runs (8 atoms, 196 k-points, spin-polarised, 8 steps): 1.8 to 1.9 min each on 16 vCPUs (AMD EPYC).", "r²SCAN single point with band energies (8 atoms, 210 k-points, bands at 197 k-points): 16 s on 16 vCPUs (AMD EPYC).", "r²SCAN single point with density of states (8 atoms, 96 k-points, 768-point k-mesh for the density of states): 15 s on 16 vCPUs (AMD EPYC).", "r²SCAN+SOC single point with density of states (8 atoms, 96 k-points, 768-point k-mesh for the density of states): 48 s on 16 vCPUs (AMD EPYC).", "Together these used 3.1 vCPU-hours."]}}